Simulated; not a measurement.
{"formula": "NH4PbI3", "space_group": "Pnma", "property": "band gap under pressure", "method": {"name": "r²SCAN+rVV10, from cells of slightly less and more volume with the shape and atoms relaxed, at 0 K", "program": "dft", "known_error": "In our tests of r²SCAN on nine mostly stiff crystals without moments, the gap's dE/d ln V was on average 1.0 eV from the measured one and its dE/dP 7 meV per GPa, though a soft crystal's error per GPa can be many times that."}, "notes": ["Its molecules, chains or layers are only weakly bound to one another, so the modulus, and any slope per GPa, is rough.", "The slopes leave out spin–orbit coupling, which can change them.", "The remaining notes are on the crystal's structure and ground state.", "Without spin–orbit coupling, the gap in r²SCAN+rVV10 of a halide of Tl or Pb is typically about 10% too narrow.", "With spin–orbit coupling a gap in r²SCAN+rVV10 is usually too narrow, so it needn't be nearer the real one than the gap without."], "caution": "Some of these results are doubtful; see the notes after them.", "values": {"gap_slope_with_pressure_meV_per_GPa": -73.8, "gap_slope_with_log_volume_eV": 1.16, "least_direct_gap_slope_with_log_volume_eV": 0.58, "hydrostatic_bulk_modulus_GPa": 15.7}, "structure": {"cell": {"a": 10.471, "b": 4.721, "c": 16.996}, "sites": [["N", "4c", 0.0602, 0.25, 0.1762], ["H", "4c", 0.0332, 0.25, 0.1181], ["H", "4c", -0.0197, 0.25, 0.2111], ["H", "8d", 0.1146, 0.0742, 0.1891], ["Pb", "4c", 0.3344, 0.25, 0.9395], ["I", "4c", 0.2154, 0.25, 0.7715], ["I", "4c", 0.3453, 0.25, 0.507], ["I", "4c", 0.472, 0.25, 0.1139]], "relaxed_in": "r²SCAN+rVV10", "starting_structure": "a measured one from the Crystallography Open Database"}, "ground_state": {"method": "r²SCAN+rVV10", "program": "dft", "energy_above_hull_meV_per_atom": 2, "band_gap_eV": 2.76, "band_gap_with_spin_orbit_eV": 2.09, "magnetic_order": "none"}, "notes_on_the_results": {"notes": ["With 2% less and more volume (steps of 0.02 in ln V), and the shape and atoms relaxed, the pressure changes by +0.33 and −0.30 GPa, which is a bulk modulus of 15.7 GPa. Each 1% of volume changes a by 0.66%, b by 0.16% and c by 0.17%.", "The r²SCAN+rVV10 gap changes by −23 meV when squeezed and by +24 meV when stretched, so dE/d ln V is 1.16 eV and dE/dP is −73.8 meV per GPa.", "The least direct gap changes by −11 meV when squeezed and by +12 meV when stretched, so its dE/d ln V is 0.58 eV and its dE/dP is −36.7 meV per GPa.", "Its elastic constants didn't settle whether the structure is mechanically stable, and these results are for it with its symmetry kept.", "A slope of under 1 eV in the volume is within the method's error, so even its sign is unsure.", "The remaining notes are on the crystal's structure and ground state.", "Learned potentials relaxed some other structures of this formula and put them higher, and DFT didn't calculate them, so one may still be lower.", "The ground state's band edges weren't searched for again with spin–orbit coupling, so its gap with that may be too wide."]}, "run_times": {"this_property": ["r²SCAN+rVV10 relaxation in a fixed cell, 8 runs (36 atoms, 48 k-points): from 24 s (2 steps) to 70 s (7 steps) on 16 vCPUs (AMD EPYC), summing to 5.9 min.", "r²SCAN+rVV10 single point with band energies, 3 runs (36 atoms, 12 k-points, bands at 51 k-points): 29 to 40 s each on 16 vCPUs (AMD EPYC), summing to 99 s.", "Together these used 2.0 vCPU-hours."]}}